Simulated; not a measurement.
{"formula": "NdCuSe2", "space_group": "P2_1/c", "property": "band gap under pressure", "method": {"name": "r²SCAN, from cells of slightly less and more volume with the shape and atoms relaxed, at 0 K", "program": "our DFT code", "known_error": "In our tests of r²SCAN on nine mostly stiff crystals without moments, the gap's dE/d ln V was on average 1.0 eV from the measured one and its dE/dP 7 meV per GPa, though a soft crystal's error per GPa can be many times that; none of those tests used our PAW files with 4f in the core."}, "notes": ["With 4f held in the core, the band edges are those of the other electrons, and the real crystal may have a 4f level between them.", "The remaining notes are on the crystal's structure and ground state.", "Nd is calculated as trivalent, with its 4f electrons held in the core, so their moment and levels are left out. Its PAW file is pslibrary's, regenerated with an added f projector that was set by agreement with VASP.", "r²SCAN puts Cu's and Ag's filled d levels too high, so such a compound's gap is typically 0.6 to 1.1 eV too narrow, and can close."], "caution": "Some of these results are doubtful; see the notes after them.", "values": {"gap_slope_with_pressure_meV_per_GPa": -4.5, "gap_slope_with_log_volume_eV": 0.3, "least_direct_gap_slope_with_log_volume_eV": 0.3, "hydrostatic_bulk_modulus_GPa": 66.7}, "structure": {"cell": {"a": 6.748, "b": 7.478, "c": 7.182, "beta": 96.76}, "sites": [["Nd", "4e", 0.1926, 0.047, 0.2998], ["Cu", "4e", 0.4298, 0.6569, 0.4516], ["Se", "4e", 0.0834, 0.724, 0.4978], ["Se", "4e", 0.4058, 0.1134, 0.7219]], "relaxed_in": "r²SCAN", "starting_structure": "a measured one from the Crystallography Open Database"}, "ground_state": {"method": "r²SCAN", "program": "our DFT code", "energy_above_hull_meV_per_atom": 0, "band_gap_eV": 1.06, "magnetic_order_without_4f_moments": "none"}, "notes_on_the_results": {"notes": ["With 2% less and more volume (steps of 0.02 in ln V), and the shape and atoms relaxed, the pressure changes by +1.39 and −1.28 GPa, which is a bulk modulus of 66.7 GPa. Each 1% of volume changes a by 0.47%, b by 0.22% and c by 0.32%, and the angles too.", "The r²SCAN gap changes by −8 meV when squeezed and by +4 meV when stretched, so dE/d ln V is 0.30 eV and dE/dP is −4.5 meV per GPa. The two sides differ, so that slope is rough.", "The gap stays direct, so the least direct gap has nearly the same slope.", "A slope of under 1 eV in the volume is within the method's error, so even its sign is unsure."]}, "run_times": {"this_property": ["Our DFT code, r²SCAN relaxation in a fixed cell, 9 runs (16 atoms, 120 k-points): from 25 s (2 steps) to 44 s (5 steps) on 16 vCPUs (AMD EPYC), summing to 5.0 min.", "Our DFT code, r²SCAN single point with band energies, 3 runs (16 atoms, 36 k-points, bands at 49 k-points): 12 to 16 s each on 16 vCPUs (AMD EPYC), summing to 40 s.", "Together these used 91 vCPU-minutes."]}}